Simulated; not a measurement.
{"formula": "C12H16N2O4", "space_group": "P-1", "property": "Bader charges", "method": {"name": "r²SCAN+rVV10, with Bader's analysis of the density", "program": "our DFT code", "known_error": "In our tests on over 100 crystals, our DFT code's and VASP's mean charges of an element differed by 0.01 e in the median, and by about 0.3 e at most, in perchlorates, where our DFT code's match a calculation with all the electrons."}, "notes": ["Sites are numbered by element in the order of the structure's list, and are given only where an element's atoms differ by 0.05 e or more.", "A Bader charge is not an oxidation state: in a salt it's usually smaller, and in an alloy it also counts how the atoms share the space.", "Our own script averages the atoms' charges, and gives any maximum of the density on a bond between two like atoms of a non-metal or metalloid to those atoms."], "caution": "The crystal's structure or ground state is in some doubt; see the notes after the results.", "values": {"mean_charges_e": {"C": 0.27, "H": 0.07, "O": -0.84, "N": -0.52}, "charges_of_unlike_sites_e": {"C1": 0.0, "C2": 0.3, "C3": 0.04, "C4": -0.01, "C5": 0.52, "C6": 0.04, "C7": 0.53, "C8": 0.03, "C9": -0.02, "C10": 0.44, "C11": 0.39, "C12": 1.01, "H1": 0.13, "H2": 0.1, "H3": 0.0, "H4": 0.08, "H5": -0.01, "H6": 0.0, "H7": 0.0, "H8": 0.02, "H9": 0.01, "H10": 0.03, "H11": 0.49, "H12": 0.05, "H13": 0.01, "H14": 0.08, "H15": 0.09, "H16": 0.05, "O1": -0.53, "O2": -0.55, "O3": -1.14, "O4": -1.15, "N1": 0.26, "N2": -1.3}, "mean_basin_volumes_Å3": {"C": 8.7, "H": 6.2, "O": 15.0, "N": 10.4}}, "structure": {"cell": {"a": 8.086, "b": 8.512, "c": 9.81, "alpha": 63.95, "beta": 87.32, "gamma": 73.54}, "sites": [["C", "2i", 0.0236, 0.2114, 0.4703], ["C", "2i", 0.054, 0.3175, 0.3208], ["C", "2i", 0.0461, 0.5007, 0.7622], ["C", "2i", 0.1064, 0.7123, 0.4625], ["C", "2i", 0.1727, 0.4239, 0.6931], ["C", "2i", 0.2027, 0.806, 0.8876], ["C", "2i", 0.2056, 0.5275, 0.541], ["C", "2i", 0.2611, 0.7369, 0.0551], ["C", "2i", 0.3369, 0.7247, 0.8035], ["C", "2i", 0.4055, 0.8065, 0.0764], ["C", "2i", 0.427, 0.2576, 0.5547], ["C", "2i", 0.4355, 0.1955, 0.7251], ["H", "2i", 0.0271, 0.4226, 0.8801], ["H", "2i", 0.1018, 0.0706, 0.5309], ["H", "2i", 0.084, 0.7704, 0.8831], ["H", "2i", 0.1337, 0.7927, 0.3475], ["H", "2i", 0.1512, 0.7801, 0.1131], ["H", "2i", 0.1686, 0.9558, 0.8304], ["H", "2i", 0.2857, 0.7697, 0.687], ["H", "2i", 0.3031, 0.587, 0.1099], ["H", "2i", 0.3712, 0.5753, 0.8609], ["H", "2i", 0.3601, 0.9556, 0.0335], ["H", "2i", 0.3711, 0.5313, 0.3778], ["H", "2i", 0.3674, 0.1717, 0.5291], ["H", "2i", 0.4559, 0.7635, 0.7976], ["H", "2i", 0.4421, 0.763, 0.4807], ["H", "2i", 0.4818, 0.0469, 0.7867], ["H", "2i", 0.4812, 0.2298, 0.9812], ["O", "2i", 0.2079, 0.3285, 0.1154], ["O", "2i", 0.2776, 0.0775, 0.3271], ["O", "2i", 0.2663, 0.2441, 0.773], ["O", "2i", 0.4551, 0.7258, 0.2373], ["N", "2i", 0.1867, 0.2375, 0.2505], ["N", "2i", 0.3305, 0.4488, 0.4757]], "relaxed_in": "r²SCAN+rVV10", "starting_structure": "a measured one from the Crystallography Open Database"}, "ground_state": {"method": "r²SCAN+rVV10", "program": "our DFT code", "energy_above_hull_meV_per_atom": 272, "magnetic_order": "none"}, "notes_on_the_results": {"notes": ["The remaining notes are on the crystal's structure and ground state.", "Its volume ends 8% smaller than in the measured structure from which it began. The calculation leaves out thermal and zero-point expansion.", "In our tests on crystals of molecules, so narrow a gap in r²SCAN+rVV10 was typically 25 to 40% narrower than HSE06's, which may itself be too narrow."]}, "run_times": {"this_property": ["Our DFT code, r²SCAN+rVV10 single point with Bader charges (68 atoms, 80 k-points): 51 s on 16 vCPUs (Intel Xeon)."]}}